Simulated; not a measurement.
{"material": "VAu₂ on AlN(0001)", "family": "contacts to nitride semiconductors", "design": {"semiconductor": "AlN", "face": "(0001)", "contact": "VAu2"}, "name": "VAu₂ on AlN(0001)", "semiconductor": "AlN", "semiconductor_face": "(0001)", "contact": "VAu2", "contact_structure": "relaxed from COD 1510476", "contact_space_group": "Cmcm", "spin": "none, so any magnetic order is left out", "terminating_element": null, "segregated_element": null, "method": "Periodic cells of alternating semiconductor and contact, each with two interfaces and its own orientation of the contact, which takes the strain. The learned potential PET-MAD chose each cell's endings and arrangement. Our DFT code then relaxed all but the semiconductor's middle in r²SCAN (PAW, 480 eV). A barrier joins r²SCAN's Fermi level to the bulk's HSE06 band edges through the electrostatic potential in that middle, with spin–orbit coupling in the valence edge. It is the named face's, and the interface energy is the mean of that face's and the opposite one's. The interface energy is against the bulk semiconductor and the strained contact, whose strain energy is the learned potential's, at the chemical potentials given, which are in the middle of any range that is left free, and against the pure element for any added atoms. That with no reservoir has each cell at the potentials that favour it least, of those that the two crystals allow. A relaxation has settled once its forces are under 0.12 eV/Å and the next step promises under 0.03 eV, or once they are under 0.35 eV/Å and two steps have gained under 0.03 eV.", "check_against_measurements": {"summary": "This method failed its comparison with measurements on such contacts. Against published electron barriers of 13 contacts on GaN and AlN, it was 1.16 eV off (root mean square), though studies of n-type and p-type layers differ by more than that among themselves. Within one study, the difference between two contacts was 1.00 eV off, which is worse than the 0.42 eV of predicting none. AlGaN₂, BN, most compounds and interface energies are unchecked. That comparison came before the search was made to favour stoichiometric faces, and a rerun of most of its cases was still worse than predicting none. The calculated gaps of GaN and AlN are 3.15 and 5.61 eV, against a measured 3.43 (Liu et al., MRS Proceedings) and 6.02 (Physical Review B 82, 075208, 2010). So these values are this method's, and aren't known to be a real contact's.", "properties": {}}, "notes": ["with one cell, the barrier is that of the arrangement found, and another search could give a different one", "on this polar face the barrier is rough, as the potential's slope in the semiconductor's middle is followed in a straight line to the face", "every interface is clean and at 0 K; the search lets the outer 3 to 4 Å of each crystal mix, which for a reactive metal can take up most or all of the contact, as that may be only 11 Å thick", "the search is short and can miss the lowest arrangement, and the barriers have no image lowering or band bending", "the k-mesh is shifted to leave out the zone's centre, so states at a band's very edge aren't sampled; a negative barrier means that the Fermi level lies in the band, and its size is rough", "VASP supplied the band edges' small steps from the k-mesh to the true extrema, and the spin–orbit shift", "in choosing the cells, any more or less N than a stoichiometric face has was priced at whichever end of the semiconductor's range of chemical potentials favours it least", "the search could add or remove outer atoms, so the element that meets the contact needn't be the one that usually ends this face"], "electron_barrier_eV": 2.64, "hole_barrier_eV": 2.97, "hse06_band_gap_eV": 5.61, "interface_energy_J_per_m2": 1.42, "interface_energy_with_no_reservoir_J_per_m2": 1.42, "values_are": "means over the cells", "cells_without_a_result": 0, "barrier_standard_error_eV": 0.27, "barrier_standard_error_is": "from the 0.27 eV by which such a contact's cells usually scatter", "chemical_potentials_against_the_elements_eV": {"Al": -1.63, "N": -1.63, "V": 0.02, "Au": 0.02}, "cells": [{"contact_face": "(001)", "contact_strains_percent": [-2.3, -2.9], "area_angstrom2": 58.5, "formula": "Al63Au34N63V17", "electron_barrier_eV": 2.64, "hole_barrier_eV": 2.97, "interface_energy_J_per_m2": 1.42, "rough_electron_barrier_at_the_opposite_face_eV": 3.13, "k_mesh": [4, 4, 1], "largest_force_eV_per_angstrom": 0.069, "relaxation_settled": true, "thickest_mixed_layer_angstrom": 0.0, "contact_atoms": 51, "contact_atoms_over_3.6_angstrom_from_the_semiconductors": 36, "structure_from_the_learned_potential": {"lattice_angstrom": [[-1.553, 8.069, 0.0], [-6.212, -5.38, 0.0], [-1.662, 1.124, 37.113]], "species": ["V", "V", "V", "Au", "Au", "Au", "Au", "Au", "Au", "Au", "Au", "Au", "V", "V", "V", "V", "N", "N", "N", "N", "N", "N", "N", "Al", "Al", "Al", "Al", "Al", "Al", "Al", "N", "N", "N", "N", "N", "N", "N", "Al", "Al", "Al", "Al", "Al", "Al", "Al", "N", "N", "N", "N", "N", "N", "N", "Al", "Al", "Al", "Al", "Al", "Al", "Al", "N", "N", "N", "N", "N", "N", "N", "Al", "Al", "Al", "Al", "Al", "Al", "Al", "N", "N", "N", "N", "N", "N", "N", "Al", "Al", "Al", "Al", "Al", "Al", "Al", "N", "N", "N", "N", "N", "N", "N", "Al", "Al", "Al", "Al", "Al", "Al", "Al", "N", "N", "N", "N", "N", "N", "N", "Al", "Al", "Al", "Al", "Al", "Al", "Al", "N", "N", "N", "N", "N", "N", "N", "Al", "Al", "Al", "Al", "Al", "Al", "Al", "N", "N", "N", "N", "N", "N", "N", "Al", "Al", "Al", "Al", "Al", "Al", "Al", "Au", "Au", "Au", "Au", "Au", "Au", "Au", "Au", "Au", "Au", "Au", "Au", "Au", "V", "V", "V", "V", "Au", "Au", "Au", "Au", "Au", "Au", "V", "V", "V", "Au", "Au", "Au", "V", "V", "V", "Au", "Au", "Au"], "cartesian_positions_angstrom": [[-2.105, 2.576, -14.898], [-6.737, 1.735, -14.794], [-3.589, -1.904, -14.684], [-2.557, 5.348, -14.719], [-4.233, 0.855, -14.586], [-6.268, -0.992, -14.427], [-4.675, 3.572, -14.401], [-5.729, -3.643, -14.282], [-1.638, -0.046, -14.302], [-1.743, 2.482, -12.372], [-7.334, 2.28, -12.341], [-3.77, 5.629, -12.34], [-4.803, -2.142, -12.191], [-4.556, 2.177, -12.126], [-3.346, 0.047, -12.037], [-5.793, 0.081, -12.061], [-4.689, -2.673, -10.332], [-4.644, 2.666, -10.296], [-6.215, -0.003, -10.238], [-3.076, 0.006, -10.196], [-1.545, 2.693, -10.149], [-7.753, 2.686, -10.161], [-3.122, 5.382, -10.192], [-4.662, 4.491, -9.716], [-6.229, -3.603, -9.675], [-1.59, 4.475, -9.688], [-1.506, -0.919, -9.649], [-6.228, 1.806, -9.643], [-4.657, -0.903, -9.638], [-3.066, 1.813, -9.624], [-4.677, 4.471, -7.805], [-6.199, -3.584, -7.768], [-1.552, 4.493, -7.776], [-4.657, -0.905, -7.771], [-6.196, 1.784, -7.762], [-3.114, 1.794, -7.751], [-1.557, -0.893, -7.752], [-3.115, 5.375, -7.189], [-1.544, 2.696, -7.182], [-6.209, -5.379, -7.176], [-6.217, -0.004, -7.164], [-4.658, -2.702, -7.164], [-4.661, 2.693, -7.16], [-3.103, -0.001, -7.158], [-4.656, -2.69, -5.274], [-6.211, -0.003, -5.273], [-3.109, -0.001, -5.27], [-4.66, 2.692, -5.271], [0.002, -0.002, -5.278], [-1.551, 2.689, -5.281], [-3.111, 5.375, -5.285], [-6.213, -3.588, -4.68], [-1.556, 4.481, -4.682], [-4.659, -0.898, -4.674], [-6.213, 1.792, -4.677], [-1.552, -0.9, -4.683], [-3.104, 1.795, -4.679], [-4.658, 4.483, -4.674], [-6.212, -3.586, -2.781], [-1.553, 4.483, -2.781], [-4.659, -0.897, -2.781], [-6.212, 1.793, -2.781], [-1.553, -0.897, -2.781], [-3.106, 1.793, -2.781], [-4.659, 4.483, -2.781], [-4.659, -2.69, -2.193], [-6.212, 0.0, -2.193], [-3.106, 0.0, -2.193], [-4.659, 2.69, -2.193], [0.0, 0.0, -2.193], [-1.553, 2.69, -2.193], [-3.106, 5.38, -2.193], [-4.659, -2.69, -0.294], [-6.212, 0.0, -0.294], [-3.106, 0.0, -0.294], [-4.659, 2.69, -0.294], [0.0, 0.0, -0.294], [-1.553, 2.69, -0.294], [-3.106, 5.38, -0.294], [-6.212, -3.586, 0.294], [-1.553, 4.483, 0.294], [-4.659, -0.897, 0.294], [-6.212, 1.793, 0.294], [-1.553, -0.897, 0.294], [-3.106, 1.793, 0.294], [-4.659, 4.483, 0.294], [-6.212, -3.586, 2.193], [-1.553, 4.483, 2.193], [-4.659, -0.897, 2.193], [-6.212, 1.793, 2.193], [-1.553, -0.897, 2.193], [-3.106, 1.793, 2.193], [-4.659, 4.483, 2.193], [-4.659, -2.69, 2.781], [-6.212, 0.0, 2.781], [-3.106, 0.0, 2.781], [-4.659, 2.69, 2.781], [0.0, 0.0, 2.781], [-1.553, 2.69, 2.781], [-3.106, 5.38, 2.781], [-4.657, -2.693, 4.691], [-6.214, -0.0, 4.691], [-3.103, 0.002, 4.69], [-4.658, 2.692, 4.688], [-0.002, -0.001, 4.694], [-1.554, 2.692, 4.69], [-3.106, 5.378, 4.687], [-6.214, -3.585, 5.261], [-1.558, 4.485, 5.266], [-4.657, -0.896, 5.254], [-6.208, 1.795, 5.26], [-1.554, -0.903, 5.265], [-3.108, 1.796, 5.261], [-4.654, 4.483, 5.267], [-4.654, -0.894, 7.163], [-6.204, 1.795, 7.175], [-3.111, 1.8, 7.176], [-6.217, -3.582, 7.181], [-1.552, -0.909, 7.186], [-4.65, 4.485, 7.188], [-1.561, 4.487, 7.187], [-7.761, 2.686, 7.719], [-4.654, -2.684, 7.722], [-3.103, 0.006, 7.725], [-6.208, -0.004, 7.721], [-1.564, 2.694, 7.74], [-4.66, 2.696, 7.752], [-3.107, 5.375, 7.778], [-3.093, 0.014, 9.639], [-6.201, -0.017, 9.635], [-4.661, -2.68, 9.643], [-7.754, 2.685, 9.642], [-1.571, 2.686, 9.68], [-4.672, 2.708, 9.699], [-3.103, 5.369, 9.761], [-6.211, -3.586, 10.179], [-4.639, -0.882, 10.244], [-6.215, 1.763, 10.239], [-1.545, -0.878, 10.255], [-3.129, 1.79, 10.288], [-1.522, 4.475, 10.292], [-4.69, 4.504, 10.324], [-4.62, 0.694, 12.504], [-3.991, -1.999, 12.578], [-7.251, 1.564, 12.62], [-1.986, -0.258, 12.721], [-6.137, -3.755, 12.718], [-6.838, -1.043, 12.756], [-2.571, 2.524, 12.818], [-5.038, 3.489, 12.877], [-2.409, -1.841, 15.115], [-5.046, -0.908, 15.154], [-5.548, 1.806, 15.159], [-0.391, 0.047, 15.19], [-1.026, 2.774, 15.235], [-3.639, 3.627, 15.428], [-4.406, -3.574, 15.388], [-2.952, 0.905, 15.494], [-1.376, 5.417, 15.563], [-2.141, 3.891, 17.766], [-3.713, -0.61, 17.713], [-6.804, 3.007, 17.688], [-4.191, 2.115, 17.702], [-5.742, -2.376, 17.719], [-2.637, 6.634, 17.712], [-1.716, 1.21, 17.358], [-4.729, 4.786, 17.381], [-6.334, 0.307, 17.381], [-0.218, 1.755, 20.198], [-1.781, -2.775, 20.043], [-4.888, 0.834, 20.128], [-2.828, 2.643, 20.407], [-4.401, -1.796, 20.272], [0.27, -0.956, 20.188], [-2.262, -0.009, 20.045], [-3.851, -4.524, 20.024], [-0.716, 4.438, 20.135]]}, "structure_relaxed_in_r2scan": {"lattice_angstrom": [[-1.553, 8.069, 0.0], [-6.212, -5.38, 0.0], [-1.575, 1.394, 37.015]], "species": ["V", "V", "V", "Au", "Au", "Au", "Au", "Au", "Au", "Au", "Au", "Au", "V", "V", "V", "V", "N", "N", "N", "N", "N", "N", "N", "Al", "Al", "Al", "Al", "Al", "Al", "Al", "N", "N", "N", "N", "N", "N", "N", "Al", "Al", "Al", "Al", "Al", "Al", "Al", "N", "N", "N", "N", "N", "N", "N", "Al", "Al", "Al", "Al", "Al", "Al", "Al", "N", "N", "N", "N", "N", "N", "N", "Al", "Al", "Al", "Al", "Al", "Al", "Al", "N", "N", "N", "N", "N", "N", "N", "Al", "Al", "Al", "Al", "Al", "Al", "Al", "N", "N", "N", "N", "N", "N", "N", "Al", "Al", "Al", "Al", "Al", "Al", "Al", "N", "N", "N", "N", "N", "N", "N", "Al", "Al", "Al", "Al", "Al", "Al", "Al", "N", "N", "N", "N", "N", "N", "N", "Al", "Al", "Al", "Al", "Al", "Al", "Al", "N", "N", "N", "N", "N", "N", "N", "Al", "Al", "Al", "Al", "Al", "Al", "Al", "Au", "Au", "Au", "Au", "Au", "Au", "Au", "Au", "Au", "Au", "Au", "Au", "Au", "V", "V", "V", "V", "Au", "Au", "Au", "Au", "Au", "Au", "V", "V", "V", "Au", "Au", "Au", "V", "V", "V", "Au", "Au", "Au"], "cartesian_positions_angstrom": [[-2.274, 2.419, -14.812], [-6.858, 1.574, -14.821], [-3.726, -2.109, -14.669], [-2.699, 5.147, -14.695], [-4.348, 0.677, -14.476], [-6.41, -1.142, -14.357], [-4.831, 3.408, -14.362], [-5.885, -3.786, -14.255], [-1.728, -0.231, -14.415], [-1.738, 2.503, -12.329], [-7.416, 2.208, -12.316], [-3.662, 5.713, -12.286], [-4.789, -2.1, -12.238], [-4.561, 2.081, -12.134], [-3.227, 0.099, -12.052], [-5.912, 0.036, -12.054], [-4.68, -2.658, -10.368], [-4.647, 2.652, -10.301], [-6.221, -0.009, -10.212], [-3.074, 0.016, -10.185], [-1.545, 2.705, -10.106], [-7.755, 2.7, -10.129], [-3.125, 5.39, -10.164], [-4.673, 4.482, -9.742], [-6.22, -3.583, -9.686], [-1.592, 4.477, -9.66], [-1.508, -0.904, -9.633], [-6.228, 1.811, -9.643], [-4.648, -0.899, -9.641], [-3.073, 1.822, -9.617], [-4.678, 4.472, -7.805], [-6.192, -3.575, -7.758], [-1.554, 4.502, -7.747], [-4.654, -0.904, -7.76], [-6.195, 1.786, -7.748], [-3.113, 1.798, -7.731], [-1.559, -0.887, -7.731], [-3.121, 5.38, -7.188], [-1.54, 2.7, -7.185], [-6.205, -5.372, -7.181], [-6.212, -0.0, -7.162], [-4.653, -2.698, -7.165], [-4.661, 2.697, -7.16], [-3.105, 0.004, -7.156], [-4.653, -2.687, -5.267], [-6.208, 0.0, -5.264], [-3.109, 0.003, -5.261], [-4.659, 2.697, -5.264], [0.004, 0.002, -5.272], [-1.549, 2.691, -5.274], [-3.112, 5.377, -5.276], [-6.21, -3.586, -4.685], [-1.555, 4.483, -4.688], [-4.658, -0.896, -4.677], [-6.211, 1.796, -4.682], [-1.552, -0.897, -4.689], [-3.103, 1.798, -4.684], [-4.657, 4.486, -4.676], [-6.212, -3.586, -2.781], [-1.553, 4.483, -2.781], [-4.659, -0.897, -2.781], [-6.212, 1.793, -2.781], [-1.553, -0.897, -2.781], [-3.106, 1.793, -2.781], [-4.659, 4.483, -2.781], [-4.659, -2.69, -2.193], [-6.212, 0.0, -2.193], [-3.106, 0.0, -2.193], [-4.659, 2.69, -2.193], [0.0, 0.0, -2.193], [-1.553, 2.69, -2.193], [-3.106, 5.38, -2.193], [-4.659, -2.69, -0.294], [-6.212, 0.0, -0.294], [-3.106, 0.0, -0.294], [-4.659, 2.69, -0.294], [0.0, 0.0, -0.294], [-1.553, 2.69, -0.294], [-3.106, 5.38, -0.294], [-6.212, -3.586, 0.294], [-1.553, 4.483, 0.294], [-4.659, -0.897, 0.294], [-6.212, 1.793, 0.294], [-1.553, -0.897, 0.294], [-3.106, 1.793, 0.294], [-4.659, 4.483, 0.294], [-6.212, -3.586, 2.193], [-1.553, 4.483, 2.193], [-4.659, -0.897, 2.193], [-6.212, 1.793, 2.193], [-1.553, -0.897, 2.193], [-3.106, 1.793, 2.193], [-4.659, 4.483, 2.193], [-4.659, -2.69, 2.781], [-6.212, 0.0, 2.781], [-3.106, 0.0, 2.781], [-4.659, 2.69, 2.781], [0.0, 0.0, 2.781], [-1.553, 2.69, 2.781], [-3.106, 5.38, 2.781], [-4.657, -2.696, 4.684], [-6.215, -0.004, 4.683], [-3.103, -0.003, 4.683], [-4.659, 2.689, 4.681], [-0.002, -0.004, 4.686], [-1.554, 2.689, 4.683], [-3.106, 5.375, 4.679], [-6.214, -3.588, 5.266], [-1.558, 4.482, 5.274], [-4.658, -0.9, 5.261], [-6.208, 1.79, 5.266], [-1.554, -0.908, 5.272], [-3.108, 1.792, 5.268], [-4.653, 4.48, 5.274], [-4.656, -0.902, 7.156], [-6.205, 1.787, 7.166], [-3.112, 1.792, 7.168], [-6.216, -3.589, 7.169], [-1.554, -0.919, 7.178], [-4.648, 4.481, 7.181], [-1.562, 4.48, 7.18], [-7.765, 2.678, 7.733], [-4.653, -2.692, 7.742], [-3.105, -0.003, 7.743], [-6.209, -0.012, 7.744], [-1.563, 2.686, 7.757], [-4.661, 2.69, 7.77], [-3.105, 5.366, 7.811], [-3.095, 0.002, 9.633], [-6.201, -0.022, 9.636], [-4.66, -2.69, 9.637], [-7.762, 2.677, 9.625], [-1.567, 2.675, 9.666], [-4.675, 2.698, 9.684], [-3.098, 5.358, 9.769], [-6.209, -3.599, 10.189], [-4.639, -0.893, 10.269], [-6.224, 1.761, 10.252], [-1.547, -0.884, 10.277], [-3.132, 1.783, 10.292], [-1.512, 4.458, 10.33], [-4.693, 4.488, 10.355], [-4.5, 0.724, 12.507], [-3.981, -1.966, 12.626], [-7.11, 1.578, 12.668], [-1.883, -0.324, 12.732], [-6.111, -3.756, 12.691], [-6.733, -1.051, 12.73], [-2.509, 2.565, 12.816], [-4.984, 3.527, 12.905], [-2.418, -1.821, 15.133], [-5.044, -0.858, 15.166], [-5.53, 1.85, 15.191], [-0.396, 0.069, 15.195], [-0.969, 2.791, 15.245], [-3.564, 3.636, 15.452], [-4.395, -3.544, 15.451], [-2.947, 0.976, 15.416], [-1.38, 5.459, 15.508], [-2.108, 3.939, 17.712], [-3.685, -0.557, 17.653], [-6.775, 3.043, 17.657], [-4.16, 2.166, 17.697], [-5.71, -2.324, 17.721], [-2.613, 6.688, 17.686], [-1.699, 1.253, 17.305], [-4.701, 4.808, 17.372], [-6.32, 0.325, 17.337], [-0.295, 1.834, 20.104], [-1.86, -2.713, 19.97], [-4.986, 0.914, 20.065], [-2.922, 2.724, 20.322], [-4.483, -1.714, 20.276], [0.181, -0.892, 20.26], [-2.337, 0.069, 19.962], [-3.922, -4.453, 20.008], [-0.806, 4.505, 20.129]]}}], "run_times": ["structure search with the learned potential PET-MAD, 2 runs (177 to 234 atoms): 1,118 to 1,540 s each on 16 vCPUs (AMD EPYC).", "r²SCAN relaxation in our DFT code (177 atoms): 450 s on 16 vCPUs (Intel Xeon).", "r²SCAN single point in our DFT code (177 atoms): 1,746 s on 16 vCPUs (Intel Xeon)."]}